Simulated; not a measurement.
{"formula": "Cs2ZnPdCl6", "space_group": "I4/mmm", "property": "band gap", "method": {"name": "HSE06, without phonons or spin–orbit coupling, but for the values that name the coupling", "program": "dft", "known_error": "We have no test on such crystals, and in our tests on nine compounds of Pd, Pt or Ir without moments, none an oxide, fluoride or chloride, HSE06 missed the measured gap by 0.3 eV on average, either way."}, "notes": ["Coordinates of k are in the reciprocal axes of the conventional cell."], "values": {"band_gap_eV": 2.42, "gap_type": "indirect", "valence_top_at": "Γ", "conduction_bottom_at": "zone-boundary point k = (0.5, 0.5, 0.5)", "least_direct_gap_eV": 2.72, "least_direct_gap_at": "zone-boundary point k = (0.5, 0.5, 0.5)", "band_gap_with_spin_orbit_eV": 2.39}, "structure": {"cell": {"a": 7.127, "c": 10.595}, "sites": [["Cs", "4d", 0, 0.5, 0.25], ["Zn", "2a", 0, 0, 0], ["Pd", "2b", 0, 0, 0.5], ["Cl", "4e", 0, 0, 0.2057], ["Cl", "8h", 0.2691, 0.2691, 0]], "relaxed_in": "r²SCAN+rVV10", "starting_structure": "a calculated one from the Open Quantum Materials Database"}, "ground_state": {"method": "r²SCAN+rVV10", "program": "dft", "energy_above_hull_meV_per_atom": 39, "band_gap_eV": 1.21, "magnetic_order": "none"}, "notes_on_the_results": {"notes": ["The gap with spin–orbit coupling is HSE06's, less the 0.03 eV that the coupling takes from the gap in r²SCAN on this structure."]}, "run_times": {"this_property": ["HSE06 single point with band energies (10 atoms, 75 k-points, bands at 6 k-points): 29 s on 16 vCPUs (Intel Xeon).", "r²SCAN single point, 2 runs (10 atoms): 15 s (75 k-points) and 23 s (144 k-points) on 4 vCPUs (Intel Xeon).", "r²SCAN single point with band energies, 2 runs (10 atoms, 75 k-points): 14 s (bands at 42 k-points) and 16 s (bands at 20 k-points) on 4 vCPUs (Intel Xeon).", "r²SCAN+SOC single point with band energies (10 atoms, 75 k-points, with a search for the band edges over many further k-points): 10 s on 16 vCPUs (AMD EPYC).", "Together these used 15 vCPU-minutes.", "Of these, the runs added for a study of the band edges with spin–orbit coupling (methods run: r²SCAN, r²SCAN+SOC) used 7.2 vCPU-minutes.", "A calculation may also rest on runs that weren't added for it."]}}